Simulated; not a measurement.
{"formula": "Na3Sn2ClF6", "space_group": "R-3c", "property": "large polarons", "method": {"name": "r²SCAN, by Fröhlich's model and Feynman's solution of it, from the band masses, the Born charges and the vibrations at Γ", "program": "dft", "known_error": "In our tests on six simple semiconductors and halides, the electrons' coupling lay within 20% of the value that follows from measurements in five (listed by Devreese, arXiv:cond-mat/0004497) and was half of it in CuCl (whose measured phonon we took from memory), and holes, edges of d or f bands and compounds of Pb, Bi or Po weren't tested."}, "notes": ["Spin–orbit coupling is left out. Where an edge is made of the levels of Sn, other than s levels, it can change that carrier's mass severalfold, and the other values change with the mass.", "Masses are in electron masses, at the polar phonons' energy from each band edge, and α is the Fröhlich coupling. The model leaves out short-range forces, which can trap a carrier whatever its α.", "Here k is in the reciprocal vectors of the cell that is given.", "The remaining notes are on the crystal's structure and ground state.", "The gap of a halide in r²SCAN is typically 25 to 35% too narrow, by our tests."], "values": {"electron_frohlich_coupling": 5.47, "electron_polaron_binding_meV": 184, "electron_polaron_mass_m_e": null, "hole_frohlich_coupling": 7.59, "hole_polaron_binding_meV": null, "hole_polaron_mass_m_e": null, "mean_longitudinal_polar_phonon_meV": 29}, "structure": {"cell": {"a": 5.722, "c": 42.993}, "sites": [["Na", "6b", 0, 0, 0], ["Na", "12c", 0, 0, 0.1844], ["Sn", "12c", 0, 0, 0.1081], ["Cl", "6a", 0, 0, 0.25], ["F", "36f", 0.0434, 0.418, 0.3069]], "relaxed_in": "r²SCAN", "starting_structure": "a calculated one from the Materials Cloud three-dimensional crystals database, as copied in the data set Massive Atomic Diversity"}, "ground_state": {"method": "r²SCAN", "program": "dft", "energy_above_hull_meV_per_atom": 0, "magnetic_order": "none"}, "notes_on_the_results": {"notes": ["ε∞ is 2.86 and ε₀ is 10.9, and 1/ε∞ − 1/ε₀, as a mean over directions, is 0.255. The longitudinal polar modes that screen most lie between 11 and 61 meV. One mean stands for them only roughly.", "Electrons, at a point near k = (0.32, 0.33, 1.12): the conductivity mass is 0.71, and α uses ⟨√m⟩² = 0.94, over 2 bands. Summed over the polar modes, α is 5.47, and with a mean phonon of 31 meV the length √(ħ/2mω) is 11.4 Å. The polaron is bound by 184 meV, and its mass is 25. With the band's anisotropy, the coupling is taken to add to the polaron's mass as α = 8.16 would in a round band. The bands' mixing, which is left out, would make the polaron heavier. By direction and band, the masses run from about 0.34 to 14 or more, so one mass stands for them only roughly. The polaron's mass counts as no value, since at so strong a coupling it rises steeply with any error in α, and the carrier may trap itself.", "Holes, at the zone-boundary point k = (0, 0.5, 1): the conductivity mass is 1.1, and α uses ⟨√m⟩² = 1.8, over 2 bands. Summed over the polar modes, α is 7.59, and with a mean phonon of 31 meV the length √(ħ/2mω) is 8.3 Å. The polaron is bound by 278 meV, and its mass is 170. With the band's anisotropy, the coupling is taken to add to the polaron's mass as α = 10.65 would in a round band. The bands' mixing, which is left out, would make the polaron heavier. By direction and band, the masses run from about 0.50 to 20 or more, so one mass stands for them only roughly. The polaron's binding and mass count as no value, since so strongly coupled a carrier may well trap itself and hop, which a large polaron's model doesn't describe."]}, "run_times": {"this_property": ["r²SCAN DFPT Γ-point phonons, permittivity and Born charges with their ground state (24 atoms, 32 k-points, further k-points of its own for the field's response): 70 s on 16 vCPUs (AMD EPYC).", "r²SCAN single point with band energies, 2 runs (24 atoms, 32 k-points): 19 s (bands at 98 k-points) and 34 s (bands at 393 k-points) on 16 vCPUs (AMD EPYC).", "r²SCAN single point with band energies (24 atoms, 32 k-points, bands at 1 k-point): 10 s on 4 vCPUs (AMD EPYC).", "Together these used 33 vCPU-minutes."]}}